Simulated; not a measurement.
{"series": "Wet etching of Si(SiH₃)F₂–SiH₃, with 1 further water molecule", "what_changes": "the etchant", "about": "These values are gathered from the members' own records, and the series may have further members that aren't given here. A pair of members is compared in the methods that have both. The methods disagree on it if two put it in opposite orders, each by more than any stated margin, and it's otherwise too close to tell if one is within that margin. Signs are counted likewise. A percentage is null where the mean size is within the margin. Agreement between methods doesn't show that they're right.", "quantities": [{"quantity": "the free-energy barrier at 25 °C, in kJ/mol, as the largest rise from the separate reactants, their complex or an intermediate", "methods_and_checks": ["Each cluster is a free molecule, whose name gives the bond that breaks after a dash, or as atoms 1 and 2 of its SMILES, and one step's rate isn't a film's etch rate. The functionals' values are def2-TZVPD single points by PySCF 2.15.1, in SMD water unless another continuum is named, on B3LYP-D4's structures, which a learned potential proposed, and with B3LYP-D4's vibrations. Any CCSD(T) is Psi4 1.11's DLPNO, with MP2's correction to the basis limit and ωB97M-V's solvation. The separate reactants are the cluster alone, and the etchant with its waters, each at 1 mol/L but for water, which is pure. Every method's barrier is along the path whose top is the lowest found by ωB97M-V, though it may start from a minimum beside that path, and every method's highest free energy is on that same path, which needn't be the lowest by the other methods. These calculations missed their check against measurements. ωB97M-V's barriers are 13 kJ/mol (17%) off on average for molecules in water, and order 49 of 53 clearly different pairs rightly, but its differences are about as far off as the measured ones are large. Against films' etch rates it's 27 kJ/mol (30%) off for Si, Ge and their compounds, and 44 (54%) too low for metals' oxides. It orders only 24 of 35 clear pairs of films rightly, and wrongly makes nitride faster than silica in dilute HF, and Ge slower than Si in H₂O₂.", {"for": ["OH⁻", "F⁻", "HF₂⁻", "HO₂⁻, as an oxidant"], "about": "The continuum alone hydrates a small ion too weakly, so with few waters the separate reactants lie too high, by tens of kJ/mol where there are none, and the levels above them are too low. The barrier can still be much higher, with so little water to carry a proton or hydrate the group that leaves."}, {"for": ["OH⁻"], "about": "Water's own path also runs in such a bath, so a barrier above water's doesn't mean that this etchant slows the step."}, {"for": ["H₂O₂, as an oxidant", "HO₂⁻, as an oxidant"], "about": "In our oxidations by peroxides, ωB97M-V is on average 14 kJ/mol (about 12% of the barrier) above CCSD(T) at 100 highest saddles whose O–O is over 1.7 Å, by up to 49, but on average level with it at 292 shorter ones. So a barrier with a long O–O is probably too high, and its choice between two mechanisms with unlike O–O lengths is unreliable."}, {"for": ["H₂O₂, as an oxidant", "HO₂⁻, as an oxidant"], "about": "The products' complex is the lowest oxidised form that was found, which may lie further steps beyond the last saddle."}], "members": [{"member": "water", "note": "Direct.", "ωB97M-V": 107.1, "PBE0-D3(BJ)": 108.3, "r²SCAN-D4": 101.9, "LC-ωPBE-D3(BJ)": 123.3, "CCSD(T)": 121.4, "ωB97M-V in C-PCM": 120.3}, {"member": "OH⁻", "note": "Associative.", "ωB97M-V": 39.0, "PBE0-D3(BJ)": 39.4, "r²SCAN-D4": 40.3, "LC-ωPBE-D3(BJ)": 55.8, "CCSD(T)": 36.6, "ωB97M-V in C-PCM": 32.6}, {"member": "HF", "note": "Direct.", "ωB97M-V": 114.1, "PBE0-D3(BJ)": 117.9, "r²SCAN-D4": 106.3, "LC-ωPBE-D3(BJ)": 129.1, "CCSD(T)": 129.5, "ωB97M-V in C-PCM": 137.0}, {"member": "F⁻", "note": "Associative. Its record lists a doubt.", "ωB97M-V": 62.8, "PBE0-D3(BJ)": 67.7, "r²SCAN-D4": 64.8, "LC-ωPBE-D3(BJ)": 82.9, "CCSD(T)": 62.1, "ωB97M-V in C-PCM": 61.2}, {"member": "HF₂⁻", "note": "Associative.", "ωB97M-V": 54.0, "PBE0-D3(BJ)": 64.2, "r²SCAN-D4": 54.1, "LC-ωPBE-D3(BJ)": 77.7, "CCSD(T)": 58.4, "ωB97M-V in C-PCM": 54.2}, {"member": "H₂O₂, as an oxidant", "note": "Oxidation in several steps. Its record lists a doubt.", "ωB97M-V": 98.7, "PBE0-D3(BJ)": 104.4, "LC-ωPBE-D3(BJ)": 103.3, "CCSD(T)": 111.4, "ωB97M-V in C-PCM": 117.1}, {"member": "HO₂⁻, as an oxidant", "note": "Oxidation in several steps.", "ωB97M-V": 27.3, "PBE0-D3(BJ)": 26.1, "r²SCAN-D4": 20.2, "LC-ωPBE-D3(BJ)": 41.2, "CCSD(T)": 24.7, "ωB97M-V in C-PCM": 27.6}]}, {"quantity": "the path's highest free energy above the separate reactants at 25 °C, in kJ/mol", "methods_and_checks": ["Each cluster is a free molecule, whose name gives the bond that breaks after a dash, or as atoms 1 and 2 of its SMILES, and one step's rate isn't a film's etch rate. The functionals' values are def2-TZVPD single points by PySCF 2.15.1, in SMD water unless another continuum is named, on B3LYP-D4's structures, which a learned potential proposed, and with B3LYP-D4's vibrations. Any CCSD(T) is Psi4 1.11's DLPNO, with MP2's correction to the basis limit and ωB97M-V's solvation. The separate reactants are the cluster alone, and the etchant with its waters, each at 1 mol/L but for water, which is pure. Every method's barrier is along the path whose top is the lowest found by ωB97M-V, though it may start from a minimum beside that path, and every method's highest free energy is on that same path, which needn't be the lowest by the other methods. These calculations missed their check against measurements. ωB97M-V's barriers are 13 kJ/mol (17%) off on average for molecules in water, and order 49 of 53 clearly different pairs rightly, but its differences are about as far off as the measured ones are large. Against films' etch rates it's 27 kJ/mol (30%) off for Si, Ge and their compounds, and 44 (54%) too low for metals' oxides. It orders only 24 of 35 clear pairs of films rightly, and wrongly makes nitride faster than silica in dilute HF, and Ge slower than Si in H₂O₂.", {"for": ["OH⁻", "F⁻", "HF₂⁻", "HO₂⁻, as an oxidant"], "about": "The continuum alone hydrates a small ion too weakly, so with few waters the separate reactants lie too high, by tens of kJ/mol where there are none, and the levels above them are too low. The barrier can still be much higher, with so little water to carry a proton or hydrate the group that leaves."}, {"for": ["OH⁻"], "about": "Water's own path also runs in such a bath, so a barrier above water's doesn't mean that this etchant slows the step."}, {"for": ["H₂O₂, as an oxidant", "HO₂⁻, as an oxidant"], "about": "In our oxidations by peroxides, ωB97M-V is on average 14 kJ/mol (about 12% of the barrier) above CCSD(T) at 100 highest saddles whose O–O is over 1.7 Å, by up to 49, but on average level with it at 292 shorter ones. So a barrier with a long O–O is probably too high, and its choice between two mechanisms with unlike O–O lengths is unreliable."}, {"for": ["H₂O₂, as an oxidant", "HO₂⁻, as an oxidant"], "about": "The products' complex is the lowest oxidised form that was found, which may lie further steps beyond the last saddle."}], "members": [{"member": "water", "ωB97M-V": 107.1, "PBE0-D3(BJ)": 108.3, "r²SCAN-D4": 101.9, "LC-ωPBE-D3(BJ)": 123.3, "CCSD(T)": 121.4, "ωB97M-V in C-PCM": 120.3}, {"member": "OH⁻", "ωB97M-V": 28.3, "PBE0-D3(BJ)": 29.4, "r²SCAN-D4": 26.9, "LC-ωPBE-D3(BJ)": 30.5, "CCSD(T)": 29.6, "ωB97M-V in C-PCM": 32.6}, {"member": "HF", "ωB97M-V": 114.1, "PBE0-D3(BJ)": 117.9, "r²SCAN-D4": 106.3, "LC-ωPBE-D3(BJ)": 129.1, "CCSD(T)": 129.5, "ωB97M-V in C-PCM": 137.0}, {"member": "F⁻", "ωB97M-V": 27.7, "PBE0-D3(BJ)": 29.2, "r²SCAN-D4": 25.9, "LC-ωPBE-D3(BJ)": 34.9, "CCSD(T)": 28.5, "ωB97M-V in C-PCM": 30.2}, {"member": "HF₂⁻", "ωB97M-V": 49.5, "PBE0-D3(BJ)": 64.2, "r²SCAN-D4": 50.9, "LC-ωPBE-D3(BJ)": 77.7, "CCSD(T)": 58.4, "ωB97M-V in C-PCM": 49.6}, {"member": "H₂O₂, as an oxidant", "ωB97M-V": 98.7, "PBE0-D3(BJ)": 104.4, "LC-ωPBE-D3(BJ)": 103.3, "CCSD(T)": 111.4, "ωB97M-V in C-PCM": 117.1}, {"member": "HO₂⁻, as an oxidant", "ωB97M-V": 19.4, "PBE0-D3(BJ)": 26.1, "r²SCAN-D4": 20.2, "LC-ωPBE-D3(BJ)": 25.1, "CCSD(T)": 24.7, "ωB97M-V in C-PCM": 14.3}]}, {"quantity": "the free energy of the whole reaction with the neutral reagent, between separate molecules with no explicit water at 25 °C, in kJ/mol", "methods_and_checks": ["Each cluster is a free molecule, whose name gives the bond that breaks after a dash, or as atoms 1 and 2 of its SMILES, and one step's rate isn't a film's etch rate. The functionals' values are def2-TZVPD single points by PySCF 2.15.1, in SMD water unless another continuum is named, on B3LYP-D4's structures, which a learned potential proposed, and with B3LYP-D4's vibrations. Any CCSD(T) is Psi4 1.11's DLPNO, with MP2's correction to the basis limit and ωB97M-V's solvation. The separate reactants are the cluster alone, and the etchant with its waters, each at 1 mol/L but for water, which is pure.", "Against eight measured equilibria, ωB97M-V's net reactions are 28 kJ/mol (109%) too favourable for the four in which HF replaces a borate's OH, and 6 (47%) off on average for the rest.", {"for": ["HF"], "about": "Against the NBS tables (Wagman et al., J. Phys. Chem. Ref. Data 11, Suppl. 2, 1982), ωB97M-V in SMD hydrates a lone HF 14 kJ/mol (43%) too weakly, and a water 4 kJ/mol (16%) too strongly, which by itself makes the side with HF too high."}], "members": [{"member": "water", "ωB97M-V": -133.8, "PBE0-D3(BJ)": -112.8, "r²SCAN-D4": -127.5, "LC-ωPBE-D3(BJ)": -120.1, "CCSD(T)": -129.5, "ωB97M-V in C-PCM": -138.4}, {"member": "HF", "ωB97M-V": -158.3, "PBE0-D3(BJ)": -135.7, "r²SCAN-D4": -154.2, "LC-ωPBE-D3(BJ)": -142.3, "CCSD(T)": -155.2, "ωB97M-V in C-PCM": -159.9}, {"member": "H₂O₂, as an oxidant", "ωB97M-V": -549.8, "PBE0-D3(BJ)": -523.6, "r²SCAN-D4": -539.0, "LC-ωPBE-D3(BJ)": -538.9, "CCSD(T)": -560.7, "ωB97M-V in C-PCM": -552.3}], "agreement": {"margin": 4.0, "all methods": {"on_each_member's_sign": {"agree": 3, "disagree": 0}, "on_each_pair's_order": {"agree": 3, "disagree": 0}}, "PBE0-D3(BJ) against ωB97M-V": {"on_each_member's_sign": {"agree": 3, "disagree": 0}, "on_each_pair's_order": {"agree": 3, "disagree": 0}, "mean_difference": 23.3, "mean_absolute_difference_as_percent_of_the_mean_size": 8.3, "mean_absolute_difference_in_changes_between_members_as_percent_of_their_mean_size": 1.2}, "r²SCAN-D4 against ωB97M-V": {"on_each_member's_sign": {"agree": 3, "disagree": 0}, "on_each_pair's_order": {"agree": 3, "disagree": 0}, "mean_difference": 7.07, "mean_absolute_difference_as_percent_of_the_mean_size": 2.5, "mean_absolute_difference_in_changes_between_members_as_percent_of_their_mean_size": 1.6}, "LC-ωPBE-D3(BJ) against ωB97M-V": {"on_each_member's_sign": {"agree": 3, "disagree": 0}, "on_each_pair's_order": {"agree": 3, "disagree": 0}, "mean_difference": 13.5, "mean_absolute_difference_as_percent_of_the_mean_size": 4.8, "mean_absolute_difference_in_changes_between_members_as_percent_of_their_mean_size": 1.2}, "CCSD(T) against ωB97M-V": {"on_each_member's_sign": {"agree": 3, "disagree": 0}, "on_each_pair's_order": {"agree": 3, "disagree": 0}, "mean_difference": -1.17, "mean_absolute_difference_as_percent_of_the_mean_size": 2.2, "mean_absolute_difference_in_changes_between_members_as_percent_of_their_mean_size": 3.7}, "ωB97M-V in C-PCM against ωB97M-V": {"on_each_member's_sign": {"agree": 3, "disagree": 0}, "on_each_pair's_order": {"agree": 3, "disagree": 0}, "mean_difference": -2.9, "mean_absolute_difference_as_percent_of_the_mean_size": 1.0, "mean_absolute_difference_in_changes_between_members_as_percent_of_their_mean_size": 0.7}}}]}